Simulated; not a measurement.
{"property": "binding energies and charge levels of a defect pair", "host": "β-Ga₂O₃", "formula": "Ga2O3", "space_group": "C2/m", "defect": "In on a site of Ga next to In on a site of Ga", "symbol": "In_Ga–In_Ga", "method": "The defects' values and the gaps are calculated by DFT, and not measured. The main ones are the hybrid HSE06's, with PBE0's and r²SCAN's beside them where those were obtained. The program is the DFT code, a plane-wave PAW code, at 420 eV, with one mean-value k-point in each supercell. In every functional the cell is held at r²SCAN's lattice, and the host's sites and the distances between them are r²SCAN's. At each charge r²SCAN relaxed many starts in the small cell (sites, bonds made or broken, spins and random moves), and the best of those in the main cell. HSE06 then relaxed the best few at the charges that might be stable, with further starts where a carrier might settle on one atom. PBE0, whose gap is wider, relaxed HSE06's lowest states again. Charged cells have Kumagai and Oba's correction (Phys. Rev. B 89, 195205), by our own code, with the static permittivity. Band edges are the perfect crystal's in the same functional, a hybrid's from a coarse mesh plus r²SCAN's change to a fine one, and they aren't shifted to the measured gap. As a check of the size, r²SCAN's lowest structures were relaxed again in the large cell. There is no spin–orbit coupling, dispersion term or vibrational energy. Each run's spin is collinear and fixed. Open shells with no net spin were tried only on dangling bonds in a covalent crystal, or where some moments had turned over by themselves. Holes on separate anions were mostly tried only with parallel spins, so their net spin is undecided.", "known_error": "Against 60 measured levels of pairs, most of them in Si and none a deep one in an oxide, this method's HSE06 missed by 0.09 eV on average and by at most 0.42, so close levels or spins may be in the wrong order, and 14 of the 60 came out metastable or at or beyond a band's edge. Against 18 measured binding energies HSE06 missed by 0.21 eV on average and by at most 0.74, nearly always binding too strongly. Other functionals' values weren't checked against measurements. Levels in wide-gap oxides and nitrides are probably less sure, since they move with the share of exact exchange. The large cell moved about 95% of r²SCAN's levels and bindings by 0.09 eV or less, though it tends to move a layered host's further. Searching 61 defects again, with three times the random moves, found a lower state in HSE06 for 5 of them, by 0.2 to 0.5 eV, and at 7 of 183 stable charges.", "definitions": "The two parts are nearest neighbours of their kinds of site, and an interstitial lies beside its partner or on an atom beside it. A binding energy is the separate parts' energy less the pair's, so it's positive where they attract. At a fixed charge the parts share it in the cheapest way that their counted states allow, which may leave a hole (h⁺) or an electron (e⁻) to the crystal. At a given Fermi level each has its own stable charge, and electrons come and go at that level. A neutral defect is the lowest of its neutral state and its charged ones with their carriers given to the crystal, at the band's edge or self-trapped. Each charge has the lowest sites, shape and spin that were found for it, so a level may join states on unlike sites. Levels are thermodynamic. Stable charges, structures and unlabelled values are HSE06's. A level at or just beyond an edge is of a localised state, and may lie inside the real gap, above all where HSE06's is too narrow. Another functional's values are for the same charges, from its own valence band, and may lie outside its own gap. They're left out where no such state was obtained in it, or its lowest isn't counted. A state isn't counted if a carrier has over 30% of its weight spread on the far half of the atoms, so shallow, hydrogen-like levels are missing, and such a donor or acceptor shows as charged across the gap. Nor is one in which the host breaks down at an extreme charge, by joining its anions with more holes than the parts bring or by further atoms leaving their sites, though most that have a milder charge's shape do count, as do most pairs with v_O at +2. Such states weren't searched in full. A state's energy is its cell's less the perfect cell's, with its electrons exchanged at the valence band's top and no reservoir for its atoms. Its nearest atoms are in Å from its middle. An atom's moment is the spin in its share of the cell, which can be a neighbour's dangling bond's. A small v is a vacancy.", "band_gap_eV": {"HSE06": 4.18, "PBE0": 4.9, "r2SCAN": 3.03}, "binding_energies": {"at_fixed_charge": [{"reaction": "In_Ga(0) + In_Ga(0) → In_Ga–In_Ga(0)", "binding_eV": {"HSE06": 0.01, "PBE0": 0.01, "r2SCAN": 0.01, "r2SCAN_in_the_large_cell": 0.02}}], "by_fermi_level_in_HSE06": [{"fermi_level": "the host's own trapped hole's", "reaction": "In_Ga(0) + In_Ga(0) → In_Ga–In_Ga(0)", "binding_eV": {"HSE06": 0.01}}, {"fermi_level": "mid-gap", "reaction": "In_Ga(0) + In_Ga(0) → In_Ga–In_Ga(0)", "binding_eV": {"HSE06": 0.01}}, {"fermi_level": "the conduction band's bottom", "reaction": "In_Ga(0) + In_Ga(0) → In_Ga–In_Ga(0)", "binding_eV": {"HSE06": 0.01}}], "between_neutral_defects_in_HSE06": {"binding_eV": {"HSE06": 0.01}, "with_their_carriers_in_the_crystal": []}}, "stable_charges_in_HSE06": [0], "charge_transition_levels": [], "parts_alone": {"In_Ga": {"stable_charges_in_HSE06": [0], "charge_transition_levels": []}}, "states": [{"method": "HSE06", "charge": 0, "stable_for_fermi_levels_eV": [0.0, 4.18], "net_spin_μB": 0, "structure": "One In lies on a 6-fold site of Ga, with 6 O at 2.07 to 2.21 Å. One In lies on a 6-fold site of Ga, with 6 O at 2.07 to 2.21 Å. Those two atoms are 3.22 Å apart.", "energy_eV": {"HSE06": -3634.326}, "of_which_Kumagai_Oba_correction_eV": 0, "nearest_atoms": ["In -0.89 -0.77 -1.09", "In 0.89 0.77 1.09", "O 2.93 0.76 1.43", "O -2.93 -0.76 -1.43", "O -0.48 -2.44 -2.28", "O 0.48 2.44 2.28", "O 0.47 -0.91 2.28", "O -0.47 0.91 -2.28", "O -1.12 0.86 0.35", "O 1.12 -0.86 -0.35", "O -1.02 -2.39 0.40", "O 1.02 2.39 -0.40"], "next_state_found": {"method": "HSE06", "higher_by_eV": {"HSE06": 0.06}, "net_spin_μB": 0, "structure": "One In lies on a 6-fold site of Ga, with 6 O at 2.08 to 2.19 Å. One In lies on a 6-fold site of Ga, with 6 O at 2.08 to 2.19 Å. Those two atoms are 3.13 Å apart."}}], "search": {"charges_tried": [-2, -1, 0, 1], "r2SCAN_relaxations_in_the_small_cell": 227, "r2SCAN_relaxations_in_the_main_cell": 12, "HSE06_relaxations": 8}, "host_crystal": {"lattice": "relaxed in r²SCAN", "primitive_cell_Å": ["0.0000 3.0389 0.0000", "-1.3883 0.0000 5.6397", "6.1273 -1.5195 0.0024"], "atoms_Å": ["Ga 0.7000 0.0000 1.6630", "Ga 4.0390 1.5195 3.9792", "Ga 3.9246 0.0000 1.0480", "Ga 0.8144 1.5195 4.5941", "O 1.1667 0.0000 3.4363", "O 3.5723 1.5195 2.2059", "O 2.0360 0.0000 0.3591", "O 2.7030 1.5195 5.2830", "O 5.0319 0.0000 4.2674", "O -0.2929 1.5195 1.3748"], "static_permittivity_in_r2SCAN_xx_yy_zz": [10.2, 10.4, 12.2], "supercells": {"small": {"atoms": 80, "nearest_image_Å": 9.5}, "main": {"atoms": 170, "nearest_image_Å": 12.6, "matrix": [[-2, -2, -1], [-4, 1, 0], [1, -1, -2]], "k_point": [0.23, -0.188, -0.083]}, "large": {"atoms": 340, "nearest_image_Å": 16.3}}}, "notes_on_the_results": {"notes_with_values_in_HSE06_unless_they_name_another_method": ["In HSE06 the host traps a hole by itself, 0.24 eV from the band's edge, so a further one that a defect holds no more than 0.05 eV deeper isn't counted."]}, "run_times": ["search of many r²SCAN relaxations, four at a time, in the small cell, 5 runs (80 atoms): 767 to 1,045 s each on 16 vCPUs (AMD EPYC).", "r²SCAN relaxation, in the main cell, 13 runs: 52 to 224 s each on 8 vCPUs (AMD EPYC, Intel Xeon).", "HSE06 band edges, in the primitive cell (10 atoms): 16 s on 32 vCPUs (AMD EPYC).", "r²SCAN band edges, in the primitive cell, 2 runs (10 atoms): 4 to 44 s each on 32 vCPUs (AMD EPYC).", "HSE06 relaxation, in the main cell, 9 runs: 6 to 25 s each on one H100.", "r²SCAN relaxation, in the large cell: 58 s on 32 vCPUs (AMD EPYC).", "r²SCAN relaxation, in the large cell, 2 runs: 6 to 9 s each on one H100.", "PBE0 relaxation, in the main cell, 3 runs: 6 to 14 s each on one H100.", "PBE0 band edges, in the primitive cell (10 atoms): 13 s on 32 vCPUs (AMD EPYC)."]}